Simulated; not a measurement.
{"formula": "Ag2AuZn2", "space_group": "Immm", "property": "electric field gradients and quadrupole couplings", "method": {"name": "r²SCAN", "program": "dft", "known_error": "These runs use's own PAW data, which differ from the ground state's."}, "notes": ["The gradients are for atoms at rest. Vzz is the tensor's principal value of largest size. A coupling is the size of eQVzz/h, for the isotope's tabulated quadrupole moment Q (Stone, IAEA, INDC(NDS)-0833, 2021).", "Spin–orbit coupling is left out, which can move the gradients at and beside Au. In our tests it moved some heavy elements' by next to nothing, and Bi's in Bi₂Se₃ by over half."], "caution": "Some of these results are doubtful; see the notes after them.", "structure": {"cell": {"a": 4.007, "b": 5.827, "c": 7.12}, "sites": [["Ag", "4i", 0, 0, 0.3001], ["Au", "2b", 0, 0.5, 0.5], ["Zn", "4g", 0, 0.2859, 0]], "relaxed_in": "r²SCAN", "starting_structure": "a calculated one from the Alexandria database"}, "values": {"sites": {"Ag": {"Vzz_1e21_V_per_m2": -4.85, "asymmetry": 0.78}, "Au": {"Vzz_1e21_V_per_m2": -7.73, "asymmetry": 0.03, "Vzz_axis": "along a", "isotope": "197Au", "quadrupole_coupling_size_MHz": 102, "highest_NQR_line_MHz": 51.1}, "Zn": {"Vzz_1e21_V_per_m2": 4.53, "asymmetry": 0.35, "isotope": "67Zn", "quadrupole_coupling_size_MHz": 13.4, "highest_NQR_line_MHz": 3.92}}}, "ground_state": {"method": "r²SCAN", "program": "dft", "energy_above_hull_meV_per_atom": 80, "magnetic_order": "none"}, "notes_on_the_results": {"notes": ["By Löwdin's projections in the DFT code, Au's d orbitals hold 9.79 electrons, and dxy + dx²−y² − (dxz + dyz)/2 − dz² is +0.04, with z along the axis of Vzz. These counts move charge from anions to cations, so they compare only between sites with like neighbours, and to about 0.03 electron. A positive imbalance makes Vzz more positive, but uneven p orbitals, which aren't counted, often outweigh it.", "The gradient at Au is less sure than the known error says. Those of linear gold(I) were 11 to 38% too small, and those of square-planar gold(III) up to 1.9 mm/s off, most of all where the measured one is near zero.", "At Ag and Zn, a coarser mesh of k-points may change the gradient by up to a quarter, or by 0.04 × 10²¹ V/m² where it is small.", "The remaining notes are on the crystal's structure and ground state.", "Another structure of this formula, one from Alexandria in space group C2/m, lies 47 meV per atom below the crystal."]}, "run_times": {"this_property": ["r²SCAN single point with electric field gradients (5 atoms, 4,800 k-points): 38 s on 4 vCPUs (Intel Xeon).", "r²SCAN single point with electric field gradients on a coarser k-mesh as a check (5 atoms, 2,304 k-points): 39 s on 4 vCPUs (Intel Xeon).", "r²SCAN single point (5 atoms, 1,215 k-points): 34 s on 4 vCPUs (Intel Xeon).", "Together these used 7.4 vCPU-minutes."]}}